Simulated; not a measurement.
{"formula": "Ba3Mn2MoO9", "space_group": "P-3m1", "property": "magnetic ground state among collinear orders", "method": {"name": "r²SCAN+U (U = 1.7 eV on Mn and 2.7 eV on Mo)", "program": "dft", "known_error": "On oxides and halides with a U in our tests, it told rightly whether a magnet has a net moment or is an antiferromagnet in 158 of 184, missed measured ordered moments by 0.3 μB on average, and gave an order to 10 of 11 that really have none. Its competing phases and elements may have used one too. Put on one zero, their energies agreed within 0.13 meV per atom in nine of ten, but about one magnetic run in fifty ended in another state."}, "notes": ["The moments are spins alone, and a site's is that within a sphere whose radius is about 0.4 of its atom's shortest bond.", "A label such as O1 counts that element's sites, in the structure's order.", "The polarisation is averaged over about 0.1 eV."], "caution": "Some of these results are doubtful; see the notes after them.", "values": {"magnetic_order": "ferromagnetic", "kind_of_order_is_decided_in_this_method": true, "net_moment_μB_per_formula_unit": 8.0, "magnetisation_T": 0.47, "site_moments_μB": {"Mn": 3.53, "Mo": 0.05, "O1": -0.07}, "spin_polarisation_at_fermi_level_percent": 100, "whole_band_gap_of_the_insulating_spin_eV": 2.41, "list_of_orders": [{"order": "parallel spins", "energy_meV_per_magnetic_atom": 0}, {"order": "spins opposed in none of the Mn–Mn pairs at 3.94 Å and all at 5.85 Å", "energy_meV_per_magnetic_atom": 9.1}, {"order": "spins opposed in 1/6 of the Mn–Mn pairs at 3.94 Å and 1/3 at 5.85 Å", "energy_meV_per_magnetic_atom": 69}, {"order": "spins opposed in 1/3 of the Mn–Mn pairs at 3.94 Å and 2/3 at 5.85 Å", "energy_meV_per_magnetic_atom": 98}, {"order": "spins opposed in all of the Mn–Mn pairs at 3.94 Å and none at 5.85 Å", "energy_meV_per_magnetic_atom": 544}]}, "structure": {"cell": {"a": 5.696, "c": 7.006}, "sites": [["Ba", "1a", 0, 0, 0], ["Ba", "2d", "1/3", "2/3", 0.3255], ["Mn", "2d", "1/3", "2/3", 0.8449], ["Mo", "1b", 0, 0, 0.5], ["O", "3e", 0.5, 0, 0], ["O", "6i", 0.1599, 0.8401, 0.6581]], "relaxed_in": "r²SCAN+U (U = 1.7 eV on Mn and 2.7 eV on Mo)", "starting_structure": "a calculated one from the Alexandria database"}, "ground_state": {"method": "r²SCAN+U", "program": "dft", "energy_above_hull_meV_per_atom": 9}, "notes_on_the_results": {"notes": ["By their coarse meshes of k-points, the list's energies can be several meV off.", "The pairs that O bridges at over 140° are Mn–O–Mn at 3.94 Å (180°).", "This is the lowest state found from nine collinear starts. The list's distances and energies, per Mn, are from rougher runs with fewer k-points, on the structure relaxed from parallel spins. With the full k-points, and relaxed only where that promised a gain, the best other state lies 8.3 meV per Mn higher. The list leaves out further states, from +106 up.", "The Mn ions lie on a symmetry axis and, by a rough count from the net moment, may have their d level partly filled, and only one Jahn–Teller distortion that alternates from ion to ion was tried, on Mn. So r²SCAN+U could have missed a gap that needs such a distortion, or an order of the orbitals or charges.", "The electrons with a U may settle in several states, and this is the lowest that a search found in this cell.", "In r²SCAN+U, opposed spins were also started from a structure in which octahedra of Mn had been given a Jahn–Teller distortion. Of those four starts, the lowest that still had large spins opposed to each other relaxes to a state that is antiferromagnetic, with a gap of about 0.3 eV on its k-mesh, and lies 7.6 meV per Mn above the ground state.", "r²SCAN+U can leave a compound of trivalent Mn without a gap, and in another magnetic order, where the real one is an insulating antiferromagnet.", "It is a half-metal, with its gap in the minority spin.", "The crystal comes out as a metal with its U, which suits insulators: a U favours moments, and an order of charges or orbitals that would open a gap can be missed."]}}